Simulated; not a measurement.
{"formula": "AuPClF3", "space_group": "Pnma", "property": "phonon spectrum", "method": {"name": "harmonic phonons by finite displacements in r²SCAN+rVV10", "program": "The DFT code for the forces and phonopy 4.13 for the interpolation, with our own scripts for the force constants and sums", "known_error": "In our tests of r²SCAN on insulators without moments, the highest optical frequency at Γ, without any longitudinal shift, was typically 1.3% from the measured one (91 crystals) and the entropy at 298 K 1.2% (62), with nine in ten within about 6 and 4%, but one soft polar mode was 30% too low."}, "notes": ["The force constants are from frozen waves at 8 distinct wavevectors, on a superlattice that is at least 9 Å across.", "The LO–TO splitting is from Born charges and ε∞ found by perturbation theory with r²SCAN.", "The optical frequencies at Γ are without the shift of the longitudinal modes.", "The sums over the modes are given whether or not the crystal survives to each temperature, and leave out anharmonicity and thermal expansion.", "The low modes, which move whole molecules or free atoms against one another, weren't tested against measurement.", "An instability between the calculated wavevectors could be missed, as could a weak one to a uniform strain.", "The Debye temperature is that of a Debye spectrum with the same mean frequency, and can lie far from the usual one, which rests on the sound waves.", "The dispersion's lines are in the reciprocal axes of the conventional cell, and run from Γ up to the wave that doubles the primitive cell. A point with * is interpolated, which is least sure for the lowest branches, and can make a real mode imaginary. At ζ = 0 the longitudinal modes have their shift for that direction. On a superlattice under 10 Å across, a low mode with * can be off by half or more, as one was in our test of HfVGe.", "Wavevectors q are in the reciprocal axes of the conventional cell.", "The values leave out spin–orbit coupling.", "The remaining notes are on the crystal's structure and ground state.", "In a crystal of molecules, the gap in r²SCAN+rVV10 was typically 35 to 45% narrower than by G₀W₀ in our tests.", "With spin–orbit coupling a gap in r²SCAN+rVV10 is usually too narrow, so it needn't be nearer the real one than the gap without."], "caution": "Some of these results are doubtful; see the notes after them.", "structure": {"cell": {"a": 17.828, "b": 5.348, "c": 4.513}, "sites": [["Au", "4c", 0.0314, 0.25, 0.1442], ["P", "4c", 0.1475, 0.25, -0.0056], ["Cl", "4c", 0.4172, 0.25, 0.1179], ["F", "4c", 0.1703, 0.25, 0.6653], ["F", "8d", 0.1959, 0.0299, 0.105]], "relaxed_in": "r²SCAN+rVV10", "starting_structure": "a measured one from the Crystallography Open Database"}, "values": {"has_imaginary_modes": false, "highest_frequency_cm-1": 944, "optical_frequencies_at_gamma_cm-1": [20, 20, 29, 33, 35, 38, 40, 50, 52, 54, 55, 62, 63, 65, 68, 76, 82, 89, 91, 91, 94, 96, 98, 108, 110, 139, 141, 147, 151, 207, 208, 209, 210, 214, 215, 215, 217, 237, 242, 246, 251, 327, 330, 330, 331, 372, 372, 374, 374, 379, 379, 382, 382, 518, 539, 540, 543, 885, 899, 899, 902, 902, 911, 911, 917, 918, 932, 935, 937], "highest_longitudinal_frequency_at_gamma_cm-1": 939, "frequencies_at_zone_boundary_cm-1": {"q = (1/2, 0, 0)": [11, 11, 13, 13, 21, 21, 36, 36, 37, 37, 52, 52, 54, 54, 64, 64, 65, 65, 79, 79, 91, 91, 92, 92, 98, 98, 109, 109, 140, 140, 149, 149, 208, 208, 208, 208, 215, 215, 216, 216, 239, 239, 249, 249, 330, 330, 331, 331, 372, 372, 374, 374, 379, 379, 382, 382, 539, 539, 544, 544, 899, 899, 902, 902, 911, 911, 918, 918, 933, 933, 938, 938], "q = (0, 1/2, 0)": [30, 30, 33, 33, 34, 34, 38, 38, 47, 47, 48, 48, 56, 56, 62, 62, 74, 74, 79, 79, 100, 100, 102, 102, 120, 120, 123, 123, 130, 130, 131, 131, 208, 208, 212, 212, 213, 213, 216, 216, 246, 246, 246, 246, 326, 326, 326, 326, 377, 377, 377, 377, 381, 381, 381, 381, 525, 525, 525, 525, 890, 890, 893, 893, 904, 904, 904, 904, 938, 938, 941, 941], "q = (0, 1/2, 1/2)": [30, 30, 34, 34, 45, 45, 47, 47, 49, 49, 51, 51, 64, 64, 65, 65, 92, 92, 93, 93, 96, 96, 98, 98, 106, 106, 106, 106, 131, 131, 132, 132, 206, 206, 209, 209, 217, 217, 219, 219, 245, 245, 246, 246, 324, 324, 324, 324, 379, 379, 379, 379, 382, 382, 382, 382, 522, 522, 523, 523, 891, 891, 893, 893, 915, 915, 915, 915, 940, 940, 940, 940], "q = (1/2, 1/2, 1/2)": [32, 32, 32, 32, 47, 47, 47, 47, 50, 50, 50, 50, 65, 65, 65, 65, 93, 93, 93, 93, 97, 97, 97, 97, 106, 106, 106, 106, 131, 131, 131, 131, 208, 208, 208, 208, 218, 218, 218, 218, 246, 246, 246, 246, 324, 324, 324, 324, 379, 379, 379, 379, 382, 382, 382, 382, 523, 523, 523, 523, 892, 892, 892, 892, 915, 915, 915, 915, 940, 940, 940, 940], "q = (1/2, 1/2, 0)": [33, 33, 33, 33, 35, 35, 35, 35, 48, 48, 48, 48, 58, 58, 58, 58, 77, 77, 77, 77, 101, 101, 101, 101, 122, 122, 122, 122, 130, 130, 130, 130, 210, 210, 210, 210, 215, 215, 215, 215, 246, 246, 246, 246, 326, 326, 326, 326, 377, 377, 377, 377, 381, 381, 381, 381, 525, 525, 525, 525, 892, 892, 892, 892, 904, 904, 904, 904, 939, 939, 939, 939], "q = (0, 0, 1/2)": [34, 34, 38, 38, 40, 40, 45, 45, 48, 48, 54, 54, 54, 54, 67, 67, 81, 81, 86, 86, 90, 90, 102, 102, 106, 106, 116, 116, 137, 137, 138, 138, 209, 209, 211, 211, 212, 212, 213, 213, 245, 245, 247, 247, 328, 328, 333, 333, 376, 376, 376, 376, 382, 382, 382, 382, 523, 523, 527, 527, 890, 890, 901, 901, 906, 906, 907, 907, 942, 942, 943, 943], "q = (1/2, 0, 1/2)": [35, 35, 36, 36, 43, 43, 44, 44, 47, 47, 54, 54, 54, 54, 66, 66, 81, 81, 86, 86, 90, 90, 102, 102, 106, 106, 116, 116, 137, 137, 138, 138, 209, 209, 211, 211, 212, 212, 213, 213, 245, 245, 246, 246, 328, 328, 333, 333, 376, 376, 376, 376, 382, 382, 382, 382, 523, 523, 527, 527, 890, 890, 901, 901, 906, 906, 907, 907, 942, 942, 943, 943]}, "dispersion_cm-1": {"(ζ, 0, 0)": {"ζ = 0": [0, 0, 0, 20, 20, 29, 33, 35, 38, 40, 50, 53, 54, 55, 62, 63, 65, 68, 76, 82, 89, 91, 93, 94, 96, 98, 108, 110, 139, 141, 147, 151, 207, 208, 209, 210, 214, 215, 215, 217, 237, 243, 246, 251, 330, 330, 331, 331, 372, 372, 374, 374, 379, 379, 381, 382, 539, 540, 543, 544, 899, 899, 902, 902, 911, 911, 917, 918, 932, 935, 937, 939], "ζ = 1/4*": [6, 6, 11, 17, 18, 30, 32, 34, 38, 40, 51, 53, 54, 55, 63, 63, 65, 67, 77, 81, 89, 91, 92, 92, 97, 98, 108, 110, 139, 140, 148, 151, 207, 208, 208, 209, 214, 215, 215, 217, 238, 241, 247, 251, 330, 330, 331, 331, 372, 372, 374, 374, 379, 379, 382, 382, 539, 540, 543, 544, 899, 899, 902, 902, 911, 911, 917, 918, 932, 934, 937, 939], "ζ = 1/2": [11, 11, 13, 13, 21, 21, 36, 36, 37, 37, 52, 52, 54, 54, 64, 64, 65, 65, 79, 79, 91, 91, 92, 92, 98, 98, 109, 109, 140, 140, 149, 149, 208, 208, 208, 208, 215, 215, 216, 216, 239, 239, 249, 249, 330, 330, 331, 331, 372, 372, 374, 374, 379, 379, 382, 382, 539, 539, 544, 544, 899, 899, 902, 902, 911, 911, 918, 918, 933, 933, 938, 938]}, "(0, ζ, 0)": {"ζ = 0": [0, 0, 0, 20, 20, 29, 33, 35, 38, 40, 50, 53, 54, 55, 62, 63, 65, 68, 76, 82, 89, 91, 91, 94, 98, 108, 110, 113, 139, 147, 150, 151, 207, 208, 209, 210, 214, 215, 215, 217, 237, 242, 246, 251, 327, 330, 330, 331, 372, 372, 374, 379, 379, 379, 382, 382, 518, 539, 540, 543, 885, 899, 902, 902, 911, 911, 917, 918, 923, 932, 935, 937], "ζ = 1/4*": [18, 21, 24, 26, 28, 32, 32, 40, 44, 46, 48, 49, 54, 56, 60, 64, 70, 73, 74, 81, 93, 94, 102, 105, 107, 107, 109, 118, 138, 141, 142, 146, 205, 208, 212, 213, 214, 215, 216, 217, 239, 243, 246, 251, 326, 328, 328, 328, 374, 375, 378, 378, 379, 380, 381, 381, 519, 531, 532, 534, 886, 895, 898, 902, 902, 908, 909, 909, 927, 933, 938, 941], "ζ = 1/2": [30, 30, 33, 33, 34, 34, 38, 38, 47, 47, 48, 48, 56, 56, 62, 62, 74, 74, 79, 79, 100, 100, 102, 102, 120, 120, 123, 123, 130, 130, 131, 131, 208, 208, 212, 212, 213, 213, 216, 216, 246, 246, 246, 246, 326, 326, 326, 326, 377, 377, 377, 377, 381, 381, 381, 381, 525, 525, 525, 525, 890, 890, 893, 893, 904, 904, 904, 904, 938, 938, 941, 941]}, "(0, 0, ζ)": {"ζ = 0": [0, 0, 0, 20, 20, 29, 33, 35, 38, 40, 50, 53, 54, 55, 62, 63, 65, 68, 76, 82, 89, 91, 94, 96, 98, 108, 109, 110, 139, 141, 147, 151, 207, 208, 209, 210, 214, 215, 215, 217, 237, 242, 246, 251, 327, 330, 330, 334, 372, 372, 374, 374, 379, 382, 382, 384, 518, 539, 540, 543, 885, 899, 899, 902, 911, 911, 917, 918, 931, 932, 935, 937], "ζ = 1/4*": [16, 22, 28, 29, 30, 36, 40, 44, 47, 49, 53, 54, 56, 59, 65, 66, 70, 74, 85, 90, 90, 91, 95, 98, 103, 107, 111, 113, 136, 137, 143, 146, 206, 209, 210, 210, 213, 214, 214, 216, 240, 243, 247, 250, 328, 329, 331, 333, 374, 374, 375, 375, 381, 382, 382, 383, 518, 529, 531, 535, 885, 899, 901, 901, 901, 914, 914, 914, 925, 930, 941, 943], "ζ = 1/2": [34, 34, 38, 38, 40, 40, 45, 45, 48, 48, 54, 54, 54, 54, 67, 67, 81, 81, 86, 86, 90, 90, 102, 102, 106, 106, 116, 116, 137, 137, 138, 138, 209, 209, 211, 211, 212, 212, 213, 213, 245, 245, 247, 247, 328, 328, 333, 333, 376, 376, 376, 376, 382, 382, 382, 382, 523, 523, 527, 527, 890, 890, 901, 901, 906, 906, 907, 907, 942, 942, 943, 943]}}, "density_of_states": {"bin_width_cm-1": 50, "percent_of_modes": [15, 18, 12, 0, 16, 0, 6, 11, 0, 0, 6, 0, 0, 0, 0, 0, 0, 4, 12]}, "mean_frequency_cm-1": 313, "mean_frequency_by_element_cm-1": {"Au": 82, "P": 540, "Cl": 168, "F": 362}, "debye_temperature_of_the_mean_frequency_K": 600, "widest_gap_cm-1": 341, "branch_groups": [{"branches": 32, "range_cm-1": [0, 151], "kinetic_energy_percent": {"F": 36, "Au": 32, "Cl": 25}}, {"branches": 8, "range_cm-1": [205, 219], "kinetic_energy_percent": {"F": 72, "P": 18}}, {"branches": 4, "range_cm-1": [237, 251], "kinetic_energy_percent": {"F": 63, "Au": 17, "P": 13}}, {"branches": 4, "range_cm-1": [324, 334], "kinetic_energy_percent": {"Cl": 79, "Au": 16}}, {"branches": 8, "range_cm-1": [372, 384], "kinetic_energy_percent": {"F": 82, "P": 16}}, {"branches": 4, "range_cm-1": [518, 544], "kinetic_energy_percent": {"F": 60, "P": 39}}, {"branches": 12, "range_cm-1": [885, 944], "kinetic_energy_percent": {"F": 58, "P": 42}}], "zero_point_energy_meV_per_atom": 58.1, "vibrational_free_energy_meV_per_atom": {"50 K": 57, "100 K": 52, "200 K": 33, "298 K": 5, "600 K": -118, "1000 K": -335}, "vibrational_entropy_J_per_K_mol_atoms": {"50 K": 6.1, "100 K": 13.1, "200 K": 23.5, "298 K": 30.9, "600 K": 46.0, "1000 K": 58.1}, "isochoric_heat_capacity_J_per_K_mol_atoms": {"50 K": 7.8, "100 K": 12.5, "200 K": 17.3, "298 K": 19.8, "600 K": 23.1, "1000 K": 24.2}, "isochoric_specific_heat_at_298_K_J_per_g_K": 0.371, "mean_on_site_force_constant_N_per_m": {"Au": 174, "P": 749, "Cl": 83, "F": 247}, "rms_displacement_along_one_axis_at_298_K_Å": {"Au": 0.16, "P": 0.157, "Cl": 0.182, "F": 0.192}, "rms_displacement_along_one_axis_at_0_K_Å": {"Au": 0.044, "P": 0.053, "Cl": 0.067, "F": 0.075}, "rms_displacement_by_axis_at_298_K_Å": {"Au": {"a": 0.153, "b": 0.161, "c": 0.165}, "P": {"a": 0.15, "b": 0.169, "c": 0.151}, "Cl": {"a": 0.169, "b": 0.173, "c": 0.202}, "F": {"a": 0.187, "b": 0.208, "c": 0.18}}}, "ground_state": {"method": "r²SCAN+rVV10", "program": "dft", "energy_above_hull_meV_per_atom": 0, "magnetic_order": "none"}, "notes_on_the_results": {"notes": ["The zone's boundary is listed only where a wave doubles the cell. The softest mode there has 60% of its kinetic energy on Au, 18% on F and 11% on Cl, and moves the atoms mostly along c.", "The displacements are rough, since they rest on long waves that slide layers, chains or molecules past one another.", "The remaining notes are on the crystal's structure and ground state.", "Its volume ends 7% smaller than in the measured structure from which it began. The calculation leaves out thermal and zero-point expansion."]}, "run_times": {"this_property": ["r²SCAN+rVV10 single point, 92 runs: from 18 s (24 atoms, 64 k-points) to 85 s (48 atoms, 32 k-points) on 16 vCPUs (Intel Xeon), summing to 71 min.", "r²SCAN DFPT permittivity and Born charges with their ground state (24 atoms, 24 k-points, further k-points of its own for the field's response): 40 s on 16 vCPUs (Intel Xeon).", "phonopy, phonon spectrum and thermal properties from given force constants (24 atoms): 5 s on 4 vCPUs (AMD EPYC).", "phonopy, phonon density of states from given force constants (24 atoms): 3 s on 4 vCPUs (AMD EPYC).", "phonopy, phonon dispersion from given force constants (24 atoms): 2 s on 4 vCPUs (AMD EPYC).", "Together these used 19 vCPU-hours."]}}